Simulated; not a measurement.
{"formula": "Ag4MgF6", "space_group": "P4/mnc", "property": "effective masses", "method": {"name": "r²SCAN without spin–orbit coupling or phonons, as the bare bands' conductivity masses, averaged over each edge's carriers at 300 K", "program": "The DFT code and BoltzTraP2 26.3.1"}, "notes": ["A carrier's mass is the harmonic mean over directions.", "The distance to the next band is the least at one k-point, among the states within 0.1 eV of the edge.", "Spin–orbit coupling splits a degenerate valence top, and can make the holes' density-of-states mass lighter.", "The remaining notes are on the crystal's structure and ground state.", "r²SCAN puts Cu's and Ag's filled d levels too high, so such a compound's gap is typically 1 to 2 eV too narrow, and can close."], "caution": "Some of these results are doubtful; see the notes after them.", "values": {"electron_mass_mₑ": 0.47, "electron_masses_by_direction_mₑ": {"in the ab plane": 0.48, "along c": 0.46}, "electron_density_of_states_mass_mₑ": 0.47, "effective_density_of_conduction_states_at_300_K_per_cm3": 8.1e+18, "conduction_bottom_at": "Γ", "distance_to_the_next_conduction_band_eV": 2.84, "hole_mass_mₑ": 5.4, "hole_masses_by_direction_mₑ": {"in the ab plane": 4.2, "along c": 12}, "hole_density_of_states_mass_mₑ": 7.4, "effective_density_of_valence_states_at_300_K_per_cm3": 5e+20, "valence_top_at": "Γ", "distance_to_the_next_valence_band_eV": 0.0}, "structure": {"cell": {"a": 6.533, "c": 7.156}, "sites": [["Ag", "8g", 0.1512, 0.6512, 0.25], ["Mg", "2a", 0, 0, 0], ["F", "4e", 0, 0, 0.2719], ["F", "8h", 0.0978, 0.2887, 0]], "relaxed_in": "r²SCAN", "starting_structure": "a calculated one from the Alexandria database"}, "ground_state": {"method": "r²SCAN", "program": "dft", "energy_above_hull_meV_per_atom": 75, "magnetic_order": "none"}, "notes_on_the_results": {"notes": ["Two bands meet at the valence top, to within 5 meV.", "The gap of these bands, 1.26 eV, is well under HSE06's with spin–orbit coupling, 2.59, so their edges may be other states than the real ones, or have other shapes."], "on_the_method": {"known_error": "We have no test on bands as narrow as its holes', whose masses depend strongly on the functional, and whose real carriers often hop as small polarons."}}, "run_times": {"this_property": ["r²SCAN single point with band energies, 5 runs (22 atoms, 36 k-points): from 8 s (bands at 30 k-points) to 32 s (bands at 320 k-points) on 16 vCPUs (AMD EPYC), summing to 85 s.", "BoltzTraP2, band interpolation and Boltzmann transport (22 atoms, 13 bands, 208 irreducible k-points): 7 s on 4 vCPUs (AMD EPYC).", "Together these used 23 vCPU-minutes."]}}